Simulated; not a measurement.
{"formula": "Cs2PbGeCl6", "space_group": "Fm-3m", "property": "spin–orbit splittings at the band edges", "method": {"name": "r²SCAN with spin–orbit coupling", "program": "dft", "known_error": "In our tests on 11 semiconductors with no atom heavier than tellurium, r²SCAN's split-off energies were typically 5% under the measured ones (in Carrier and Wei, arXiv:cond-mat/0403409), while its gaps are usually too narrow, and its spin splittings have had only one test against measurement (Sakano et al., arXiv:1205.3005)."}, "notes": ["The bands, and so the gap, were made self-consistent with spin–orbit coupling, with no atom moved.", "The crystal has an inversion, which with time reversal keeps every level twofold, so no band's spins are split.", "The remaining notes are on the crystal's structure and ground state.", "Without spin–orbit coupling, the gap in r²SCAN+rVV10 of a compound of Pb, Bi or Po can be far wider than the real one, as it is in PbTe and Bi₂Te₃.", "With spin–orbit coupling a gap in r²SCAN+rVV10 is usually too narrow, so it needn't be nearer the real one than the gap without."], "structure": {"cell": {"a": 10.855}, "sites": [["Cs", "8c", 0.25, 0.25, 0.25], ["Pb", "4a", 0, 0, 0], ["Ge", "4b", 0.5, 0.5, 0.5], ["Cl", "24e", 0.2594, 0, 0]], "relaxed_in": "r²SCAN+rVV10", "starting_structure": "a calculated one from the Alexandria database"}, "values": {"r²SCAN_gap_without_the_coupling_eV": 1.59, "r²SCAN_gap_with_the_coupling_eV": 0.8, "valence_top_at": "Γ", "conduction_bottom_at": "Γ", "valence_spin_splitting_meV": 0, "valence_spin_splitting_coefficient_α_eV_Å": 0, "conduction_split_off_energy_eV": 1.05, "conduction_spin_splitting_meV": 0, "conduction_spin_splitting_coefficient_α_eV_Å": 0}, "ground_state": {"method": "r²SCAN+rVV10", "program": "dft", "energy_above_hull_meV_per_atom": 23, "magnetic_order": "none"}, "notes_on_the_results": {"notes": ["Without the coupling, the conduction edge at Γ is a threefold level. With it, the edge there is twofold, counting spins, and a fourfold level lies 1.05 eV higher, which is the split-off energy.", "Without the coupling, the valence edge isn't a threefold level that lies clear of the other bands, so it gets no split-off energy."]}, "run_times": {"this_property": ["r²SCAN single point, 2 runs (10 atoms): 6 s (3×3×3 k-mesh) and 11 s (5×5×5 k-mesh) on 4 vCPUs (Intel Xeon).", "r²SCAN single point with band energies, 2 runs (10 atoms, 3×3×3 k-mesh): 5 s (bands at 2 k-points) and 9 s (bands at 20 k-points) on 4 vCPUs (Intel Xeon).", "r²SCAN+SOC single point with band energies (10 atoms, 3×3×3 k-mesh, with a search for the band edges over many further k-points): 4 s on 16 vCPUs (AMD EPYC).", "Together these used 3.1 vCPU-minutes."]}}